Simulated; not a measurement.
{"formula": "Nb6MnAl2", "space_group": "P-62m", "property": "a calculation that gave no result", "of": {"calculation": "the spins' linear response", "settings": {"transition": "Curie", "functional": "r2SCAN"}}, "method": {"name": "the spins' linear response, for the crystal as relaxed in r²SCAN", "program": "dft"}, "notes": ["The remaining notes are on the crystal's structure and ground state.", "r²SCAN can give a metal moments that are too large, or that the real one lacks, and can choose the wrong order."], "structure": {"cell": {"a": 7.33, "c": 3.289}, "sites": [["Nb", "3f", 0.409, 0, 0], ["Nb", "3g", 0.7449, 0, 0.5], ["Mn", "1a", 0, 0, 0], ["Al", "2d", "1/3", "2/3", 0.5]], "relaxed_in": "r²SCAN", "starting_structure": "a calculated one from the Alexandria database"}, "ground_state": {"method": "r²SCAN", "program": "dft", "energy_above_hull_meV_per_atom": 120, "magnetic_order": "ferromagnetic"}, "notes_on_the_results": {"notes": ["The calculation in r²SCAN gave no ordering temperature. The response couldn't be completed, as happens where a moment dies on the finer mesh or the state is unstable, so there are no values."]}, "run_times": {"this_calculation": ["r²SCAN single point (9 atoms, 128 k-points, spin-polarised, light settings): 25 s on 4 vCPUs (Intel Xeon).", "r²SCAN single point with exchange couplings, stopped by an error (9 atoms, 735 k-points, spin-polarised): 2.1 min on 16 vCPUs (Intel Xeon).", "Together these used 35 vCPU-minutes."]}}